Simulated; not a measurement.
{"formula": "TaGe", "space_group": "P2_13", "property": "electron–phonon coupling and superconductivity", "method": {"name": "Harmonic phonons and their coupling to the electrons by linear response in r²SCAN, without spin–orbit coupling, and then the isotropic Eliashberg equations, with an assumed μ* of 0.13, the conventional value (arXiv:cond-mat/9604124), which we take at the phonons' root mean square energy", "program": "dft", "known_error": "In our tests on 39 superconductors it gave 0.3 to 5.5 times the measured transition temperature, and typically 1.3 times, on 20 its λ was typically 1.5 times the value inferred from experiment, and a few metals that hardly superconduct, or don't, got transitions of up to 12 K."}, "notes": ["The mesh of phonons stands for a supercell 15 Å wide. The electrons' smearing of 0.4 eV, with which the phonons were calculated, can hide a weak charge-density wave. For the sums over the Fermi surface, the phonons and their coupling were interpolated onto a much denser mesh.", "Spin–orbit coupling is left out, which may matter with Ta.", "A transition temperature of zero means that none was found down to 0.1 K."], "caution": "Some of these results are doubtful; see the notes after them.", "structure": {"cell": {"a": 5.109}, "sites": [["Ta", "4a", 0.1108, 0.1108, 0.1108], ["Ge", "4a", 0.4032, 0.4032, 0.4032]], "relaxed_in": "r²SCAN", "starting_structure": "a calculated one from the Alexandria database"}, "values": {"electron_phonon_coupling_lambda": 0.33, "lambda_by_the_element_that_moves": {"Ta": 0.2, "Ge": 0.13}, "three_lowest_branches_share_of_lambda_percent": 25, "most_strongly_coupled_share_of_the_zone_that_gives_half_of_lambda_percent": 44, "superconducting_temperature_K": 0.0, "superconducting_temperature_at_other_mu_star_K": {"0.10": 0.2, "0.16": 0}, "superconducting_temperature_anisotropic_K": 0.0, "sommerfeld_coefficient_with_phonon_enhancement_mJ_per_K2_per_mol_of_formula_units": 1.9, "states_of_both_spins_at_fermi_level_per_eV_per_atom": 0.3, "plasma_energy_eV": 4.4, "root_mean_square_fermi_speed_1e6_m_per_s": 0.64, "coupling_weighted_logarithmic_mean_phonon_energy_meV": 15, "coupling_weighted_root_mean_square_phonon_energy_meV": 18, "lambda_times_mean_square_phonon_energy_meV2": 110, "phonon_energy_below_which_half_of_lambda_lies_meV": 15, "highest_phonon_energy_meV": 35}, "ground_state": {"method": "r²SCAN", "program": "dft", "energy_above_hull_meV_per_atom": 18, "magnetic_order": "none"}, "notes_on_the_results": {"notes": ["With an eighth of the points on the mesh for the Fermi surface, λ comes out within 1%. The full mesh's density of states is within 3% of the converged one. The phonons' own mesh wasn't refined. The phonons were calculated directly at none of the wavevectors that would double the primitive cell, so an instability there could be missed."]}, "run_times": {"this_property": ["r²SCAN single point, 2 runs (8 atoms): 4 s (5×5×5 k-mesh) and 8 s (686 k-points) on 4 vCPUs.", "r²SCAN relaxation (8 atoms, 250 k-points, 2 steps): 10 s on 4 vCPUs (Intel Xeon 6975P-C).", "r²SCAN DFPT electron–phonon coupling with its ground state, Boltzmann resistivity and Eliashberg equations (8 atoms, 6×6×6 k-mesh, 3×3×3 q-mesh, 16×16×16 fine k- and q-mesh): 4.1 min on 60 vCPUs (Intel Xeon).", "Together these used 4.1 vCPU-hours."]}}